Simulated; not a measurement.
{"formula": "ZnCO3", "space_group": "R-3c", "property": "relaxed structure and ground state", "method": {"name": "revPBE+D3", "program": "dft", "in_general": "The crystal is relaxed with density functional theory in a plane-wave PAW code, using revPBE+D3, with spin. That is revPBE, a GGA functional, with the D3(BJ) correction for dispersion forces. DFT starts from a learned potential's guess (PET-MAD or PET-OMat) where that lies near the starting structure, and from the starting structure too where the guess goes far. A few collinear magnetic orders are tried wherever a moment survives, and the relaxation keeps the starting symmetry unless such an order lowers it. All this is at 0 K, for perfectly ordered crystals, without zero-point energy, spin–orbit coupling or a Hubbard U."}, "values": {"volume_Å3_per_atom": 9.65, "density_g_per_cm3": 4.31, "formation_energy_eV_per_atom": -1.353, "band_gap_eV": 3.74, "least_direct_gap_eV": 4.67, "magnetic_order": "none"}, "structure": {"cell": {"a": 4.71, "c": 15.072}, "sites": [["Zn", "6b", 0, 0, 0], ["C", "6a", 0, 0, 0.25], ["O", "18e", 0.2749, 0, 0.25]], "relaxed_in": "revPBE+D3", "starting_structure": "a measured one from the Crystallography Open Database", "before_relaxation": {"space_group": "R-3c", "cell": {"a": 4.653, "c": 15.025}, "sites": [["Zn", "6b", 0, 0, 0], ["C", "6a", 0, 0, 0.25], ["O", "18e", 0.2764, 0, 0.25]]}}, "measured": ["Measured at an unlisted temperature: a = 4.653 Å and c = 15.025 Å (American Mineralogist 46, 1283, 1961; COD 9000099). The relaxed volume is 2.8% larger. In the measured cell, the relaxed fractional coordinates put every atom within 0.01 Å of its measured place."], "notes_on_the_results": {"notes": ["Relaxed ZnCO₃: space group R-3c, 10 atoms in the primitive cell, 9.65 Å³ per atom, 4.31 g/cm³", "Neighbours: Zn has 6 O at 2.13 Å [ZnO₆ octahedron]. C has 3 O at 1.30 Å. O has 1 C at 1.30 Å and 2 Zn at 2.13 Å. The shortest Zn–Zn distance is 3.70 Å.", "Formation energy: −1.353 eV per atom, from hcp Zn (space group P6_3/mmc), graphite (space group P6_3/mmc) and O₂ molecules.", "Magnetism: no moments survive from a start with parallel spins.", "Band gap (revPBE+D3): 3.74 eV, indirect, from the zone-boundary point k = (0, 0.5, 1) to a point near k = (0, 0, 0.86). The least direct gap is 4.67 eV, at a point near k = (0, 0, 0.52). Here k is in the reciprocal axes of the conventional cell."]}, "run_times": {"this_calculation": ["revPBE+D3 single point, 2 runs (10 atoms): 3 s (100 k-points, spin-polarised) and 3 s (448 k-points) on 4 vCPUs (AMD EPYC).", "revPBE+D3 relaxation (10 atoms, 100 k-points, 5 steps): 5 s on 4 vCPUs (AMD EPYC).", "revPBE+D3 single point with band energies, 3 runs (10 atoms, 108 k-points): from 2 s (bands at 39 k-points) to 3 s (bands at 91 k-points) on 4 vCPUs (AMD EPYC), summing to 7 s.", "s-dftd3, D3 dispersion energies at several volumes (10 atoms): 2 s on 4 vCPUs (AMD EPYC).", "Together these used 80 vCPU-seconds."]}}